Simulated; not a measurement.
{"formula": "RbLi2ScSb2", "space_group": "P-3m1", "property": "electric field gradients and quadrupole couplings", "method": {"name": "r²SCAN+rVV10", "program": "dft", "known_error": "In our tests on 74 crystals, 83 quadrupole couplings of various elements lay typically 10% from the measured ones, and within 25% four times in five, though small ones can be far off."}, "notes": ["The gradients are for atoms at rest. Vzz is the tensor's principal value of largest size. A coupling is the size of eQVzz/h, for the isotope's tabulated quadrupole moment Q (Stone, IAEA, INDC(NDS)-0833, 2021).", "Spin–orbit coupling is left out, which can move the gradients at and beside Sb. In our tests it moved some heavy elements' by next to nothing, and Bi's in Bi₂Se₃ by over half.", "The remaining notes are on the crystal's structure and ground state.", "Without spin–orbit coupling, a narrow gap in r²SCAN+rVV10 of a compound of Sb, Te, Hg or Tl can be too wide as well as too narrow.", "With spin–orbit coupling a gap in r²SCAN+rVV10 is usually too narrow, so it needn't be nearer the real one than the gap without."], "structure": {"cell": {"a": 4.611, "c": 8.68}, "sites": [["Rb", "1a", 0, 0, 0], ["Li", "2d", "1/3", "2/3", 0.3301], ["Sc", "1b", 0, 0, 0.5], ["Sb", "2d", "1/3", "2/3", 0.6861]], "relaxed_in": "r²SCAN+rVV10", "starting_structure": "a calculated one, made by putting other elements into a structure from the Materials Project or the Crystallography Open Database and relaxing it with the learned potential PET-OMat"}, "values": {"sites": {"Rb": {"Vzz_1e21_V_per_m2": -4.04, "asymmetry": 0.0, "isotope": "87Rb", "quadrupole_coupling_size_MHz": 13.0, "highest_NQR_line_MHz": 6.52}, "Li": {"Vzz_1e21_V_per_m2": 0.135, "asymmetry": 0.0, "isotope": "7Li", "quadrupole_coupling_size_MHz": 0.131, "highest_NQR_line_MHz": 0.065}, "Sc": {"Vzz_1e21_V_per_m2": 0.113, "asymmetry": 0.0, "isotope": "45Sc", "quadrupole_coupling_size_MHz": 0.603, "highest_NQR_line_MHz": 0.129}, "Sb": {"Vzz_1e21_V_per_m2": 0.97, "asymmetry": 0.0, "Vzz_axis": "along c", "isotope": "121Sb", "quadrupole_coupling_size_MHz": 12.7, "highest_NQR_line_MHz": 3.82}}}, "ground_state": {"method": "r²SCAN+rVV10", "program": "dft", "energy_above_hull_meV_per_atom": 37, "magnetic_order": "none"}, "notes_on_the_results": {"notes": ["By Löwdin's projections, Sb's p orbital along the axis of Vzz holds 1.52 electrons, and the two across it 1.50 each on average. These counts move charge from anions to cations, so they compare only between sites with like neighbours, and to about 0.03 electron. In our tests an imbalance of under 0.2 electron followed the gradient poorly."]}, "run_times": {"this_property": ["r²SCAN+rVV10 single point with electric field gradients (6 atoms, 288 k-points): 15 s on 4 vCPUs (Intel Xeon).", "r²SCAN+rVV10 single point (6 atoms, 288 k-points): 19 s on 4 vCPUs (Intel Xeon).", "Together these used 2.3 vCPU-minutes."]}}